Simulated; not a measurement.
{"series": "Adsorption of aniline on α-Al₂O₃(0001), beyond DFT", "what_changes": "how the surface is ended", "about": "These values are gathered from the members' own records, and the series may have further members that aren't given here. A pair of members is compared in the methods that have both. The methods disagree on it if two put it in opposite orders, each by more than any stated margin, and it's otherwise too close to tell if one is within that margin. Signs are counted likewise. A percentage is null where the mean size is within the margin. Agreement between methods doesn't show that they're right.", "quantities": [{"quantity": "adsorption energy, in eV", "methods_and_checks": ["Plane-wave PAW DFT, with one adsorbate in a periodic slab's cell. A learned potential proposed the poses, r²SCAN+rVV10 relaxed the best, and the other functionals took its lowest structure, which they relaxed again on metals and left as it was elsewhere, so another form may be lower in them. Each value is for the lowest structure found in which the adsorbate stays whole, counted from the clean slab and the free adsorbate, and is negative for binding. A member that reacted in every start, or in effect in its lowest structure, is missing. Reactions weren't searched for and no barrier was calculated, so a member with no remark on a lower product may be only metastable too. Members can also differ in their cell, as each one's coverage shows, and unlike surfaces in their slab's thickness and in how fully they're ended. The methods beyond DFT are single points on r²SCAN+rVV10's structures. The RPA takes the whole slab and PBEsol's orbitals, and rSE adds renormalised single excitations. A CCSD(T)-corrected value is RPA+rSE's on the slab, or failing that r²SCAN+rVV10's, plus CCSD(T)'s difference from it on a capped cluster."], "members": [{"member": "bare α-Al₂O₃(0001)", "note": "0.7 per nm²; N bonded to the surface's Al at 2.03 Å; in RPA+rSE its class passed our check against measurements", "RPA+rSE": -2.17, "RPA": -1.97, "r²SCAN+rVV10": -2.25, "rev-vdW-DF2": -1.99, "RPBE-D3": -1.97, "HSE06-D3": -2.39, "ωB97M-V": -2.32}, {"member": "fluorinated α-Al₂O₃(0001), with 15.3 bridging F per nm²", "note": "0.7 per nm²; no bond to the surface; in r²SCAN+rVV10 its class is unchecked against measurements; in RPA+rSE its class is unchecked against measurements", "RPA+rSE": -0.39, "RPA": -0.32, "r²SCAN+rVV10": -0.51, "rev-vdW-DF2": -0.42, "RPBE-D3": -0.44, "HSE06-D3": -0.57, "ωB97M-V": -0.55}, {"member": "hydroxylated α-Al₂O₃(0001), with 15.3 bridging OH per nm²", "note": "0.7 per nm²; hydrogen-bonded; in r²SCAN+rVV10 its class is unchecked against measurements; in RPA+rSE its class is unchecked against measurements", "RPA+rSE": -0.64, "RPA": -0.49, "r²SCAN+rVV10": -0.74, "rev-vdW-DF2": -0.65, "RPBE-D3": -0.74, "HSE06-D3": -0.82, "ωB97M-V": -0.78}], "agreement": {"margin": 0.05, "all methods": {"on_each_member's_sign": {"agree": 3, "disagree": 0}, "on_each_pair's_order": {"agree": 3, "disagree": 0}}, "RPA against RPA+rSE": {"on_each_member's_sign": {"agree": 3, "disagree": 0}, "on_each_pair's_order": {"agree": 3, "disagree": 0}, "mean_difference": 0.14, "mean_absolute_difference_as_percent_of_the_mean_size": 13.1, "mean_absolute_difference_in_changes_between_members_as_percent_of_their_mean_size": 7.3}, "r²SCAN+rVV10 against RPA+rSE": {"on_each_member's_sign": {"agree": 3, "disagree": 0}, "on_each_pair's_order": {"agree": 3, "disagree": 0}, "mean_difference": -0.1, "mean_absolute_difference_as_percent_of_the_mean_size": 9.4, "mean_absolute_difference_in_changes_between_members_as_percent_of_their_mean_size": 2.2}, "rev-vdW-DF2 against RPA+rSE": {"on_each_member's_sign": {"agree": 3, "disagree": 0}, "on_each_pair's_order": {"agree": 3, "disagree": 0}, "mean_difference": 0.0467, "mean_absolute_difference_as_percent_of_the_mean_size": 6.9, "mean_absolute_difference_in_changes_between_members_as_percent_of_their_mean_size": 11.8}, "RPBE-D3 against RPA+rSE": {"on_each_member's_sign": {"agree": 3, "disagree": 0}, "on_each_pair's_order": {"agree": 3, "disagree": 0}, "mean_difference": 0.0167, "mean_absolute_difference_as_percent_of_the_mean_size": 10.9, "mean_absolute_difference_in_changes_between_members_as_percent_of_their_mean_size": 16.9}, "HSE06-D3 against RPA+rSE": {"on_each_member's_sign": {"agree": 3, "disagree": 0}, "on_each_pair's_order": {"agree": 3, "disagree": 0}, "mean_difference": -0.193, "mean_absolute_difference_as_percent_of_the_mean_size": 18.1, "mean_absolute_difference_in_changes_between_members_as_percent_of_their_mean_size": 2.2}, "ωB97M-V against RPA+rSE": {"on_each_member's_sign": {"agree": 3, "disagree": 0}, "on_each_pair's_order": {"agree": 3, "disagree": 0}, "mean_difference": -0.15, "mean_absolute_difference_as_percent_of_the_mean_size": 14.1, "mean_absolute_difference_in_changes_between_members_as_percent_of_their_mean_size": 1.1}}}]}